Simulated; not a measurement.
{"formula": "Mo9O26", "space_group": "P2/c", "property": "magnetic ground state among collinear orders", "method": {"name": "r²SCAN", "program": "dft", "known_error": "On oxides and halides that come out as metals without a U in our tests, it told rightly whether a magnet has a net moment or is an antiferromagnet in 25 of 44, and gave moments to 32 of 38 that have no magnetic order. Its competing phases and elements may have used any of our builds. Put on one zero, their energies agreed within 0.13 meV per atom in nine of ten, but about one magnetic run in fifty ended in another state."}, "caution": "Some of these results are doubtful; see the notes after them.", "structure": {"cell": {"a": 14.589, "b": 4.078, "c": 16.906, "beta": 95.33}, "sites": [["Mo", "2e", 0, 0.0809, 0.25], ["Mo", "4g", 0.1113, 0.0837, 0.9559], ["Mo", "4g", 0.2213, 0.0887, 0.6621], ["Mo", "4g", 0.3348, 0.0895, 0.3676], ["Mo", "4g", 0.4528, 0.0937, 0.5823], ["O", "2a", 0, 0, 0], ["O", "2e", 0, 0.4966, 0.25], ["O", "4g", 0.0598, -0.0033, 0.3537], ["O", "4g", 0.1138, 0.0122, 0.7062], ["O", "4g", 0.1144, 0.5, 0.9574], ["O", "4g", 0.1722, 0.0078, 0.561], ["O", "4g", 0.2276, 0.4946, 0.1642], ["O", "4g", 0.2333, 0.004, 0.4183], ["O", "4g", 0.2867, 0.0129, 0.2675], ["O", "4g", 0.3391, 0.493, 0.8712], ["O", "4g", 0.3468, 0.012, 0.6229], ["O", "4g", 0.4206, 0.002, 0.4705], ["O", "4g", 0.454, 0.4882, 0.0782], ["O", "4g", 0.4602, 0.011, 0.8351]], "relaxed_in": "r²SCAN", "starting_structure": "a calculated one from the Materials Project"}, "values": {"magnetic_order": "none", "kind_of_order_is_decided_in_this_method": true, "net_moment_μB_per_formula_unit": 0.0}, "ground_state": {"method": "r²SCAN", "program": "dft", "energy_above_hull_meV_per_atom": 0}, "notes_on_the_results": {"notes": ["In r²SCAN+U the crystal comes out ferrimagnetic instead.", "No lower state came from starting with parallel or opposed spins.", "The ground state's bands, in r²SCAN, touch or overlap only slightly, and that functional can close a real gap."]}}